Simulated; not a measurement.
{"formula": "HgGaSeBr", "space_group": "P3m1", "property": "orbital make-up of the electronic states", "method": {"name": "r²SCAN+rVV10, with Löwdin's projections of the states", "program": "our DFT code", "known_error": "In our tests on 61 crystals, our DFT code and VASP agreed within 0.05 eV on a centre and 1 point on a share nine times in ten, but another choice of orbitals often changes a share by 10 to 60% of itself, and typically moves a centre by 0.1 eV, or by 0.3 for an early metal's d and 0.7 for a metal's p."}, "notes": ["Our DFT code projects the states on free atoms' orbitals, made orthogonal by Löwdin's method, and our own script averages over energy, so counts and shares are approximate.", "A shell's centre is the mean energy of the middle 80% of its filled states, over all its element's atoms, and its marks are the means around their 10% and 90% points. Its count includes its share of the bonds, so a formally empty shell has one too.", "Energies are from the valence-band top, and states are counted down to −17 eV. A shell may have gaps between its marks, so its centre is a mean and needn't be a level. Weight in a distant band can pull a mark far out, and the centre too.", "The shares of the highest filled and the lowest empty state are means over any states that are degenerate with them. Those within 0.3 eV can differ, since a flatter band nearby can outweigh that state.", "These states are calculated without spin–orbit coupling, which would split Br 4p, Hg 5d and Se 4p.", "The remaining notes are on the crystal's structure and ground state.", "The gap in r²SCAN+rVV10 is typically 20 to 30% too narrow, by our tests."], "caution": "Some of these results are doubtful; see the notes after them.", "structure": {"cell": {"a": 3.778, "c": 9.298}, "sites": [["Hg", "1a", 0, 0, 0], ["Ga", "1b", "1/3", "2/3", 0.4458], ["Se", "1c", "2/3", "1/3", 0.3266], ["Br", "1b", "1/3", "2/3", 0.6902]], "relaxed_in": "r²SCAN+rVV10", "starting_structure": "a calculated one from the Alexandria database"}, "values": {"filled_shells": {"Hg 5d": {"electrons_per_atom": 10.0, "centre_eV": -4.81, "lower_mark_eV": -5.0, "upper_mark_eV": -4.6}, "Ga 4s": {"electrons_per_atom": 1.0, "centre_eV": -7.85, "lower_mark_eV": -14.7, "upper_mark_eV": -5.1}, "Ga 4p": {"electrons_per_atom": 1.7, "centre_eV": null, "lower_mark_eV": null, "upper_mark_eV": -2.4}, "Se 4p": {"electrons_per_atom": 4.4, "centre_eV": -3.47, "lower_mark_eV": null, "upper_mark_eV": -1.7}, "Br 4p": {"electrons_per_atom": 5.3, "centre_eV": -2.48, "lower_mark_eV": -4.9, "upper_mark_eV": -1.1}}, "shares_within_0.3_eV_of_the_valence_band_top_percent": {"Br 4p": 5, "Se 4p": 2, "Ga 4p": 2, "Hg 5d": 1, "the rest": 91}, "shares_within_0.3_eV_of_the_conduction_band_bottom_percent": {"Ga 4s": 43, "Se 4p": 21, "Ga 4p": 8, "Br 4p": 5, "the rest": 23}, "shares_of_the_highest_filled_state_percent": {"Br 4p": 6, "Se 4p": 1, "the rest": 93}, "shares_of_the_lowest_empty_state_percent": {"Ga 4s": 46, "Se 4p": 19, "Ga 4p": 6, "Br 4p": 5, "the rest": 24}}, "ground_state": {"method": "r²SCAN+rVV10", "program": "our DFT code", "energy_above_hull_meV_per_atom": 69, "magnetic_order": "none"}, "notes_on_the_results": {"notes": ["Part of Ga 4p lies far down, among the s bands, which pull its lower mark down to −14.5 eV, and can pull its centre too, which comes out at −6.44 eV, so neither is given as a value.", "Part of Se 4p lies far down, among the s bands, which pull its lower mark down to −6.7 eV, so that isn't given as a value.", "The rest of the states lies in shells that aren't named, such as most elements' outer s, or in no orbital, as between the atoms. At the valence-band top it is so large that the named shells are a poor description. Most metals' empty p shells aren't projected on, so their neighbours' counts and shares take in part of that weight.", "The remaining notes are on the crystal's structure and ground state.", "The crystal's relaxation moved far from the starting structure.", "The crystal's relaxation began in space group Cm with 4 atoms in the primitive cell, and ended within 0.03 Å of the higher symmetry of space group P3m1."]}, "run_times": {"this_property": ["Our DFT code, r²SCAN+rVV10 single point with density of states (4 atoms, 192 k-points, 1,734-point k-mesh for the density of states): 24 s on 16 vCPUs (Intel Xeon)."]}}